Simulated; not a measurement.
{"title": "Selective deposition: binding and first reactions of SiH₄ [silane] on bare TiN(100)", "notation": "A star marks what is bound to the surface.", "series": [{"series": "Selective deposition: SiH₄ [silane] on each surface", "what_changes": "the surface"}, {"series": "Selective deposition: each precursor on bare TiN(100)", "what_changes": "the precursor"}], "method": {"slab": "The slab was cut from the bulk crystal, with 4 atomic layers. The lowest 2 are held at the bulk's places. For this record DFT relaxed all but the 52 held atoms of the slab's 104 (Ti₅₂N₅₂), in a periodic cell of 10.77 by 10.77 Å at 90° (1.16 nm²) that is 22.5 Å high.", "dft": "Plane-wave PAW DFT, with a cutoff of 510 eV (around which the plane waves fade out), a 3×3 mesh of k-points centred on Γ, Gaussian smearing of 0.2 eV and a dipole correction. Each gas is one molecule in a box, at the same cutoff. Structures were converged on r²SCAN+rVV10's own forces, to 0.03 eV/Å unless a doubt says otherwise, by our optimiser, in which a learned potential only chooses the next point. Each energy is then a single point with a search for lower electronic states, magnetic ones included. The values in optB88-vdW, rev-vdW-DF2 and RPBE are such single points on r²SCAN+rVV10's structures, and not those methods' own minima or saddles. RPBE has no dispersion term, so can put a state that dispersion binds, as it does a large adsorbed molecule, far too high.", "search_for_poses": "Poses of the whole molecule were proposed by the learned potential PET-MAD-S 1.6.0 and another learned potential, from 208 starts and by brief heating. DFT relaxed 6 of the lowest. The bound state is the lowest that stayed whole, of those and of the reactions' own starts, and a lower one may exist.", "search_for_reactions": "The sorts of reaction were chosen by rule, from the molecule's groups and the face's sites. Each was searched with the potential PET-MAD (PET-MAD-S 1.6, learned from r²SCAN without spin), with D3(BJ) added, from many docked starts at a few sites of each kind and from the lowest poses, by climbing from half-made bonds and by driving them. DFT followed the likeliest paths of the likeliest sorts, going by their tops and by how firmly their products are held. A product is its own path's, and a lower one may lie at another site. A saddle has a negative curvature in DFT, and was followed down on both sides. No barrier was searched for between the gas, the bound state and a path's own start. A lower path, or another reaction altogether, may exist.", "warnings": "The optimiser's points go through the program's interface for dynamics, which can warn of a trajectory's energy whenever the search jumps to an unrelated structure. A real change of electronic state at a given structure shows against its single point, and is then listed as a doubt.", "states": "All of these are r²SCAN+rVV10's, unless a key names another method. An atom's number is its place in the cell, and a bonded neighbour is any atom within about 1.3 times the sum of the covalent radii, which at a saddle can be a mere contact. Energies count from the surface before the step, with any arriving gas far away. An imaginary wavenumber is from DFT's curvature along a direction that the optimiser's model gave, so its size is a lower limit. Where a molecule has no bound empty level, its LUMO is a state of its box. A d band's centre is taken from 10 eV below the Fermi level to 5 eV above. The dipole is the whole cell's, and is positive where its positive end is on top. Lists of vibrations hold the other atoms still, and so can give a smaller imaginary one. Positions are those of the molecule and the atoms that hold it, with the vacuum along +z."}, "known_errors": ["This method's transition states missed our check against measurements: r²SCAN+rVV10 put 18 of 19, mostly of small molecules on silicon and metals, lower against the gas than experiments do, and was off by 0.38 eV on average (76% of their mean size, or 3.7 decades in a rate at 250 °C), and rev-vdW-DF2 by 0.30 eV (59%). A second check judged r²SCAN+rVV10's mean errors by pass marks that we fixed beforehand. Its measurements are mostly of small molecules, and its desorptions mostly of weakly bound ones, near 200 K. The 55 free-energy barriers to desorption from metals were 22% off, mostly too high, which passes, but is no better than guessing one value for all (rev-vdW-DF2 was 30% off, mostly too low, and misses). Without Au and Ag r²SCAN+rVV10's error is 32%, which would miss. The 31 on bare oxides and graphite were 18% off, which passes (rev-vdW-DF2 was 29% off, and misses). The 20 prefactors of desorption were 1.5 decades off, mostly too high, which only just passes, but is no better than guessing one value for all. The 16 free-energy barriers to a first reaction on metals were 26% off, mostly too low, which misses (rev-vdW-DF2 was 26% off, mostly too low, and misses). The 14 free-energy barriers to a layer's decomposition on metals were 51% off, mostly too high, which misses, and is no better than guessing one value for all (rev-vdW-DF2 was 50% off, and misses). The worst was four times too high, in a perfect layer that left its fragments no free site, and 3 more layers gave no value. The 10 chances that a precursor reacts at a collision were 4.2 decades off, too high in 8, which misses, and is no better than guessing one value for all (rev-vdW-DF2 was 4.0 decades off, too high in 8, and misses). About half of those references are our estimates from the dose that saturates a face, whereas the calculation is for its best site. The 12 chances that H₂ or CH₄ reacts at a collision with a metal were 1.6 decades off, too high in 12, which passes (rev-vdW-DF2 was 1.0 decades off, too high in 10, and passes). The 43 full layers' densities were 27% off, which misses. On metals the outcome was right for 42 of 43 molecules that react on heating, and 18 of 27 that leave whole, which misses. Another 5 of its slowest cases hadn't ended. No rate was checked for a precursor of Mo, Ru or Hf, on a native oxide, or for any precursor on a layer.", "In r²SCAN+rVV10, 39 bound states moved by 0.02 eV on average (1% of the binding), and by 0.2 eV at most. The tops of 34 fastest reactions moved by 0.11 eV (11% of the barrier): four were lower by 0.1 to 0.5 eV, and three were higher, the worst by 0.8 and 1.2 eV. Once a slower reaction's top fell by 0.5 eV, which made it the fastest. Both searches share their potentials and their rules for sites, so they can miss the same path.", "Outside the rates, energies are electronic ones, extrapolated to no smearing, with no zero-point, thermal or entropy terms and no spin–orbit coupling. They hold for this slab and coverage, and the slab's size wasn't varied for this case.", "The face is one ideal slab, without steps, defects or impurities other than any that its description names, and it carries one such molecule in each cell.", "These are calculated steps on ideal slabs, and no forecast of whether or where a film grows, even where the methods agree. A rule that we built on such steps called 22 of 50 published cases of selective deposition rightly (44%), where always saying “no selectivity” gets 25."], "doubts": ["Some of these results are doubtful; see the notes after them."], "binding": {"value": {"quantity": "adsorption energy, which is negative where it binds. With its sign turned it's the barrier to desorption, if none lies in the way of adsorption", "eV": {"r²SCAN+rVV10": -0.85, "optB88-vdW": -0.58, "rev-vdW-DF2": -0.58, "RPBE": 0.23}, "agreement": "The slab's 3 methods with dispersion agree on the sign, and span 0.27 eV, or 32% of r²SCAN+rVV10's value. RPBE, without dispersion, has the opposite sign to r²SCAN+rVV10."}, "relaxed_poses_above_the_lowest_in_r²SCAN+rVV10_eV": "0.00, 0.00, 0.04, 0.34, 0.34, 0.34. These are the relaxations' own energies, before any search for a lower magnetic state.", "held_by": "1 bond between its Si and the face's N and 2 bonds between its H and the face's Ti", "shortest_distances_Å": {"its Si to the face's N": 1.75, "its H to the face's Ti": 1.95}, "its_most_stretched_bond": "Si–H, by 12%", "states": {"the surface alone": {"bonded_neighbours_Å": {"Ti84": "N71 2.00, N97 2.12, N92 2.12, N93 2.12, N96 2.12", "N92": "Ti80 2.12, Ti83 2.12, Ti84 2.12, Ti79 2.12, Ti58 2.16"}, "bader_charges_e": {"Ti84": 1.84, "N92": -1.78}, "work_function_eV": 2.79, "d_band_centres_from_the_fermi_level_eV": {"Ti84": 0.6}, "dipole_e_Å": -0.14}, "the free molecule": {"bonded_neighbours_Å": {"Si105": "H106 1.48, H108 1.48, H107 1.48, H109 1.48", "H106": "Si105 1.48"}, "bader_charges_e": {"Si105": 2.77, "H106": -0.69}, "homo_lumo_gap_eV": {"r²SCAN+rVV10": 8.81}}, "the bound molecule": {"bonded_neighbours_Å": {"Ti84": "H106 1.95, N97 2.02, N71 2.07, N96 2.12, N93 2.14, N92 2.22", "N92": "Si105 1.75, Ti58 2.15, Ti84 2.22, Ti79 2.22, Ti80 2.23, Ti83 2.25", "Si105": "H107 1.50, H109 1.52, H106 1.66, H108 1.66, N92 1.75", "H106": "Si105 1.66, Ti84 1.95"}, "bader_charges_e": {"Ti84": 1.86, "N92": -2.08, "Si105": 2.87, "H106": -0.69, "sum over the atoms from the gas": 0.1}, "work_function_eV": 3.15, "dipole_e_Å": -0.39}}, "vibrations": {"method": "r²SCAN+rVV10, harmonic, with imaginary wavenumbers written as negative", "moving_atoms": "H4NSi", "zero_point_energy_less_the_reactants_eV": 0.07, "wavenumbers_per_cm": [2087, 1994, 1458, 1434, 1293, 1277, 1076, 913, 794, 664, 627, 523, 505, 496, 389, 247, 232, 91]}, "positions_Å": "Ti58 0.41 8.70 10.25; N71 2.48 9.11 10.25; Ti79 -1.76 8.27 12.32; Ti80 -0.02 10.89 12.23; Ti83 0.84 6.51 12.25; Ti84 2.59 9.12 12.32; N92 0.41 8.71 12.40; N93 2.07 11.20 12.38; N96 2.90 7.03 12.37; N97 4.57 9.53 12.41; Si105 0.43 8.62 14.15; H106 2.05 8.95 14.18; H107 0.19 9.82 15.01; H108 -1.20 8.30 14.18; H109 0.71 7.20 14.64"}, "notes_on_the_binding": ["optB88-vdW's values are less sure, since the program warned of the bound molecule (density in vacuum).", "rev-vdW-DF2's values are less sure, since the program warned of the bound molecule (density in vacuum).", "RPBE's values are less sure, since the program warned of the bound molecule (density in vacuum)."], "reactions": [{"sort": "scission of its Si–H bond", "equation": "SiH₄ → SiH₃* + H*", "reacting_bonds": {"where_the_path's_search_began": "with the molecule's Si brought to a Ti atom bonded to five N, and its H to a Ti atom bonded to five N", "bonds_to_break": ["Si105–H106"], "pairs_that_the_search_drew_together": ["Si105–Ti91", "H106–Ti79"]}, "outcome": "One saddle was found on the path.", "doubts": ["Some of these results are doubtful; see the notes after them."], "values": [{"quantity": "barrier, from the bound molecule to the highest saddle", "eV": {"r²SCAN+rVV10": 1.02, "optB88-vdW": 0.88, "rev-vdW-DF2": 0.96, "RPBE": 0.73}, "agreement": "The slab's 3 methods with dispersion span 0.14 eV, or 14% of r²SCAN+rVV10's value."}, {"quantity": "energy of the highest saddle, from the reactants apart", "eV": {"r²SCAN+rVV10": 0.17, "optB88-vdW": 0.3, "rev-vdW-DF2": 0.38, "RPBE": 0.96}, "agreement": "The slab's 3 methods with dispersion agree on the sign, and span 0.21 eV, or 124% of r²SCAN+rVV10's value. RPBE, without dispersion, has the same sign as r²SCAN+rVV10."}, {"quantity": "reaction energy with all the products on the surface, from the reactants apart", "eV": {"r²SCAN+rVV10": -0.28, "optB88-vdW": -0.12, "rev-vdW-DF2": -0.01, "RPBE": 0.53}, "agreement": "The slab's 3 methods with dispersion agree on the sign, and span 0.27 eV, or 96% of r²SCAN+rVV10's value. RPBE, without dispersion, has the opposite sign to r²SCAN+rVV10."}], "notes": ["optB88-vdW's values are less sure, since the program warned of the path's start, the saddle and the path's end (density in vacuum).", "rev-vdW-DF2's values are less sure, since the program warned of the path's start, the saddle and the path's end (density in vacuum).", "RPBE's values are less sure, since the program warned of the path's start, the saddle and the path's end (density in vacuum)."], "states": [{"state": "the path's start", "is": "a minimum", "energy_eV": -0.49, "lengths_Å": {"Si105–H106": 1.54, "Si105–Ti91": 2.81, "H106–Ti79": 1.94}, "bonded_neighbours_Å": {"Ti79": "H106 1.94, N66 2.08, N92 2.13, N102 2.13, N104 2.14, N101 2.14, Si105 2.81", "Ti91": "H109 1.94, N78 2.07, N100 2.13, N103 2.13, N101 2.14, N104 2.14, Si105 2.81", "Si105": "H108 1.49, H107 1.49, H106 1.54, H109 1.55, Ti91 2.81, Ti79 2.81", "H106": "Si105 1.54, Ti79 1.94"}, "bader_charges_e": {"Ti79": 1.79, "Ti91": 1.79, "Si105": 2.65, "H106": -0.72, "sum over the atoms from the gas": -0.19}, "work_function_eV": 2.99, "dipole_e_Å": -0.29, "other_bonds_since_the_reactants": "Ti79–Si105 and Ti91–H109 formed"}, {"state": "the saddle", "is": "a saddle", "energy_eV": 0.17, "lengths_Å": {"Si105–H106": 3.18, "Si105–Ti91": 3.0, "H106–Ti79": 2.16}, "imaginary_wavenumber_per_cm": 324, "bonded_neighbours_Å": {"Ti79": "N92 2.09, N102 2.10, N101 2.23, N104 2.23, N66 2.29, Si105 2.60", "Ti91": "H109 2.04, N78 2.08, N101 2.11, N104 2.11, N103 2.15, N100 2.15, Si105 3.00", "Si105": "H107 1.50, H108 1.50, H109 1.56, Ti79 2.60, Ti91 3.00", "H106": "Ti80 1.90"}, "bader_charges_e": {"Ti79": 1.83, "Ti91": 1.86, "Si105": 1.65, "H106": -0.48, "sum over the atoms from the gas": -0.94}, "work_function_eV": 3.67, "dipole_e_Å": -0.72, "other_bonds_since_the_reactants": "Ti80–H106 and Ti91–H109 formed"}, {"state": "the path's end", "is": "a minimum", "energy_eV": -0.28, "lengths_Å": {"Si105–H106": 4.28, "Si105–Ti91": 3.02, "H106–Ti79": 3.57}, "bonded_neighbours_Å": {"Ti79": "N92 2.11, N102 2.11, N66 2.14, N104 2.15, N101 2.15, Si105 2.63", "Ti91": "H109 2.04, N78 2.07, N104 2.13, N101 2.13, N103 2.13, N100 2.13, Si105 3.02", "Si105": "H108 1.50, H107 1.50, H109 1.57, Ti79 2.63, Ti91 3.02", "H106": "Ti80 1.75"}, "bader_charges_e": {"Ti79": 1.83, "Ti91": 1.86, "Si105": 1.62, "H106": -0.51, "sum over the atoms from the gas": -1.0}, "work_function_eV": 3.94, "dipole_e_Å": -0.9, "other_bonds_since_the_reactants": "Ti79–Si105, Ti80–H106 and Ti91–H109 formed"}], "vibrations_at_its_top": {"method": "r²SCAN+rVV10, harmonic, with imaginary wavenumbers written as negative", "moving_atoms": "H4SiTi", "zero_point_energy_less_the_reactants_eV": -0.07, "wavenumbers_per_cm": [2123, 2109, 1804, 1129, 1107, 913, 889, 821, 570, 422, 337, 333, 276, 236, 178, 127, 42, -262]}, "positions_Å": {"the saddle": "N66 9.12 8.29 10.28; N78 7.46 5.81 10.24; Ti79 9.18 8.39 12.57; Ti80 10.74 10.74 12.38; Ti91 7.49 5.84 12.32; N92 11.24 8.64 12.28; N100 5.38 5.39 12.39; N101 7.02 7.90 12.33; N102 8.62 10.39 12.28; N103 7.88 3.73 12.39; N104 9.57 6.20 12.33; Si105 8.41 7.28 14.79; H106 10.12 9.80 13.91; H107 7.36 7.90 15.66; H108 9.35 6.58 15.73; H109 7.59 6.02 14.35", "the path's end": "N66 9.11 8.28 10.26; N78 7.46 5.80 10.25; Ti79 9.12 8.29 12.40; Ti80 10.77 10.77 12.48; Ti91 7.46 5.81 12.32; N92 11.19 8.69 12.38; N100 5.38 5.39 12.39; N101 7.00 7.89 12.32; N102 8.69 10.36 12.38; N103 7.88 3.72 12.39; N104 9.56 6.19 12.32; Si105 8.45 7.31 14.74; H106 10.82 10.84 14.22; H107 7.41 7.93 15.64; H108 9.40 6.61 15.67; H109 7.61 6.05 14.34"}, "notes_on_the_results": {"doubts": ["The program warned of the electronic state or energy of the path's start (density in vacuum).", "The program warned of the electronic state or energy of the saddle (density in vacuum).", "The program warned of the electronic state or energy of the path's end (density in vacuum)."]}}], "rates": {"about": "Rates are by transition-state theory, from each named method's energies on r²SCAN+rVV10's structures, with a value for each temperature. The spread is the range of the methods' logarithms. rev-vdW-DF2 and optB88-vdW are close kin, so their agreement shows little. Gases are ideal, with their translation, rigid rotation, symmetry number and spin. Calculated vibrations are r²SCAN+rVV10's harmonic ones, of the whole molecule and of the surface's light atoms that it engages. A small imaginary one counts as real, and any under 50 cm⁻¹ is raised to that. Every site is taken to cover 0.2 nm², to match the calculated one, to ignore its neighbours and to trap each molecule that strikes it while it's empty. Desorption follows from that by detailed balance. “At once” marks a constant over kT/h, about 10¹³ s⁻¹, where this theory fails and no spread is given. A reaction's rate is how fast an unreacted site is converted for good, if that were its only reaction. A product can fall back until its by-product leaves, or until a further step uses it up, which is assumed to take a second. Only the time that a site spends unreacted is counted, so a rate can exceed that step's. An H atom that splits off an arriving molecule on a metal is assumed not to return. The rate includes the wait for a molecule, so it can't exceed the collisions, and methods that all reach that limit may still differ on the barrier. Tunnelling, other conformers and a weakly bound molecule's free gliding are left out, so the spread isn't the whole error. These are single steps on an ideal face, and not rates of growth.", "celsius": [150, 250, 350, 450], "gas_pressure_Pa": 10, "log10_collisions_with_a_site_per_second": [4.7, 4.6, 4.6, 4.5], "the_whole_molecule": {"vibrations": "calculated", "entropy_of_adsorption_J_per_mol_K_at_250_C_and_1_bar": -163, "desorption": {"log10_prefactor_per_second_at_250_C": 16.9, "arrhenius_activation_energy_eV_at_250_C": {"r²SCAN+rVV10": 0.79, "rev-vdW-DF2": 0.52, "optB88-vdW": 0.52}, "log10_rate_constant_per_second": {"r²SCAN+rVV10": [7.5, 9.3, 10.5, 11.4], "rev-vdW-DF2": [10.7, 11.9, 12.7, "at once"], "optB88-vdW": [10.7, 11.9, 12.7, "at once"], "spread": [3.2, 2.6, 2.2, null]}}, "log10_share_of_sites_taken_if_it_did_not_react": {"r²SCAN+rVV10": [-2.9, -4.7, -5.9, -6.8], "rev-vdW-DF2": [-6.0, -7.3, -8.1, -8.7], "optB88-vdW": [-6.0, -7.3, -8.1, -8.7], "spread": [3.1, 2.6, 2.2, 1.9]}}, "reactions": [{"equation": "SiH₄ → SiH₃* + H*", "note": "By r²SCAN+rVV10 at 150 °C its H could return within a second, so its rate holds only if that H is carried off.", "vibrations": "calculated", "over_its_transition_state_from_the_bound_molecule": {"log10_prefactor_per_second_at_250_C": 14.5, "arrhenius_activation_energy_eV_at_250_C": {"r²SCAN+rVV10": 0.96, "rev-vdW-DF2": 0.9, "optB88-vdW": 0.82}, "log10_rate_constant_per_second": {"r²SCAN+rVV10": [3.1, 5.2, 6.7, 7.8], "rev-vdW-DF2": [3.8, 5.8, 7.2, 8.2], "optB88-vdW": [4.7, 6.6, 7.9, 8.8], "spread": [1.6, 1.4, 1.2, 1.0]}}, "log10_reverse_rate_constant_per_second": {"r²SCAN+rVV10": [7.9, 8.9, 9.6, 10.1], "rev-vdW-DF2": [8.7, 9.5, 10.1, 10.5], "optB88-vdW": [8.3, 9.2, 9.9, 10.3], "spread": [0.8, 0.6, 0.5, 0.4]}, "log10_chance_that_a_colliding_molecule_reacts_before_it_leaves": {"r²SCAN+rVV10": [-4.5, -4.1, -3.8, -3.6], "rev-vdW-DF2": [-6.9, -6.1, -5.5, -5.0], "optB88-vdW": [-5.9, -5.3, -4.8, -4.4], "spread": [2.4, 2.0, 1.7, 1.4]}, "log10_rate_per_site_per_second": {"r²SCAN+rVV10": [0.2, 0.5, 0.8, 1.0], "rev-vdW-DF2": [-2.3, -1.5, -0.9, -0.5], "optB88-vdW": [-1.3, -0.7, -0.2, 0.1], "spread": [2.5, 2.0, 1.7, 1.5]}}]}, "notes_on_the_results": {"doubts": ["The program warned of the electronic state or energy of the bound molecule (density in vacuum)."]}, "run_times": ["placing of the adsorbate's starts, by geometry alone: 2 s on 4 vCPUs (Intel Xeon).", "relaxations with a learned potential, and not DFT, 2 runs (109 atoms): 1 to 16 s each on one shared H100.", "anneals by molecular dynamics, and relaxations with a learned potential, and not DFT, 2 runs (109 atoms): 35 to 48 s each on one shared H100.", "search for poses with the learned potential PET-MAD-S 1.6.0 and D3 (109 atoms): 587 s on 16 vCPUs (Intel Xeon).", "r²SCAN+rVV10 relaxation, with the learned potential PET-MAD choosing the steps, 7 runs (104 to 109 atoms): 107 to 1,138 s each on 16 vCPUs (AMD EPYC, Intel Xeon).", "r²SCAN+rVV10 single point, with a search for lower electronic states, 5 runs (104 to 109 atoms): 417 to 1,698 s each on 16 vCPUs (AMD EPYC, Intel Xeon).", "r²SCAN+rVV10 relaxation of a molecule in the DFT code, with the learned potential PET-MAD choosing the steps (5 atoms): 15 s on 8 vCPUs (AMD EPYC).", "r²SCAN+rVV10 single point of a molecule in the DFT code, with a search for lower electronic states (5 atoms): 26 s on 8 vCPUs (AMD EPYC).", "search for the step's paths with the learned potential PET-MAD and D3(BJ) (109 atoms): 1,616 s on 16 vCPUs (Intel Xeon).", "r²SCAN+rVV10 search for saddles and their ends in the DFT code, with the learned potential PET-MAD choosing the steps (109 atoms): 1,301 s on 32 vCPUs (AMD EPYC).", "rev-vdW-DF2 single point of a molecule in the DFT code, with a search for lower electronic states (5 atoms): 15 s on 8 vCPUs (AMD EPYC).", "optB88-vdW single point of a molecule in the DFT code, with a search for lower electronic states (5 atoms): 15 s on 8 vCPUs (AMD EPYC).", "RPBE single point of a molecule in the DFT code, with a search for lower electronic states (5 atoms): 9 s on 8 vCPUs (AMD EPYC).", "rev-vdW-DF2 single point, with a search for lower electronic states, 2 runs (104 to 109 atoms): 268 to 278 s each on 16 vCPUs (AMD EPYC).", "optB88-vdW single point, with a search for lower electronic states, 2 runs (104 to 109 atoms): 270 to 308 s each on 16 vCPUs (AMD EPYC).", "RPBE single point, with a search for lower electronic states, 2 runs (104 to 109 atoms): 261 to 344 s each on 16 vCPUs (AMD EPYC).", "rev-vdW-DF2 single points on 3 structures in the DFT code, with a search for lower electronic states (109 atoms): 955 s on 16 vCPUs (AMD EPYC).", "optB88-vdW single points on 3 structures in the DFT code, with a search for lower electronic states (109 atoms): 3,336 s on 16 vCPUs (Intel Xeon).", "RPBE single points on 3 structures in the DFT code, with a search for lower electronic states (109 atoms): 2,604 s on 16 vCPUs (Intel Xeon).", "r²SCAN+rVV10 force constants by finite differences in the DFT code, 5 runs (104 to 109 atoms): 242 to 1,183 s each on 16 vCPUs (AMD EPYC).", "r²SCAN+rVV10 force constants by finite differences in the DFT code (5 atoms): 64 s on 8 vCPUs (AMD EPYC)."]}